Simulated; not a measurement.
{"series": "Core levels after adsorption of butanal on amorphous SiO₂", "what_changes": "how the surface is ended", "about": "These values are gathered from the members' own records, and the series may have further members that aren't given here. A pair of members is compared in the methods that have both. The methods disagree on it if two put it in opposite orders, each by more than any stated margin, and it's otherwise too close to tell if one is within that margin. Signs are counted likewise. A percentage is null where the mean size is within the margin. Agreement between methods doesn't show that they're right.", "quantities": [{"quantity": "O 1s binding energy from the clean face's vacuum level, in eV", "methods_and_checks": ["Plane-wave PAW DFT in VASP 6.6.1, as the difference of total energies with and without a core hole, corrected on a surface for the hole's periodic images. Each functional takes the same structure, which r²SCAN+rVV10 in our DFT code relaxed, mostly from a learned potential's proposal. Each element's binding energies are tied to one measured line, so the functionals' agreement on their size shows little, and it's their changes between members that test them. The runs have a frozen core, and on our test molecules r²SCAN's 2p shifts of Al, Si, P and S were on average 6 to 7% larger than all-electron PySCF's, by up to 0.6 eV, and some metals' were off by as large a share or more. A small shift whose initial- and final-state parts nearly cancel can be off by a larger one. A member with unlike atoms of an element gives the sort that its note names. Unless the quantity names an element, that atom can be of another element from one member to the next, as the one that binds comes first. Outside metals each face has its own zero, its vacuum level, so a change of binding energy between faces includes that of their potentials, and spectra wouldn't show it as it stands. Members can differ in their site and coverage, and their own records have the known errors."], "members": [{"member": "amorphous SiO₂ with 4.1 OH per nm²", "note": "1s of O in butanal (which has no bond to the surface), bonded to C; its sort is unchecked against measurements", "r²SCAN": 538.66, "HSE06": 538.64, "PBEsol": 538.69}, {"member": "dried amorphous SiO₂, with strained, exposed Si and 1.4 free OH per nm²", "note": "1s of O in butanal, bonded to C, and to Si of the surface; its own record has a doubt; its sort is unchecked against measurements. Its energy was slow to settle, probably as electrons drifted into a level that the hole pulls down, so every functional's value may include some or all of that transfer.", "r²SCAN": 540.57, "HSE06": 540.64, "PBEsol": 540.55}], "agreement": {"margin": 0.1, "all methods": {"on_each_member's_sign": {"agree": 2, "disagree": 0}, "on_each_pair's_order": {"agree": 1, "disagree": 0}}, "HSE06 against r²SCAN": {"on_each_member's_sign": {"agree": 2, "disagree": 0}, "on_each_pair's_order": {"agree": 1, "disagree": 0}, "mean_difference": 0.025, "mean_absolute_difference_as_percent_of_the_mean_size": 0.0, "mean_absolute_difference_in_changes_between_members_as_percent_of_their_mean_size": 4.7}, "PBEsol against r²SCAN": {"on_each_member's_sign": {"agree": 2, "disagree": 0}, "on_each_pair's_order": {"agree": 1, "disagree": 0}, "mean_difference": 0.005, "mean_absolute_difference_as_percent_of_the_mean_size": 0.0, "mean_absolute_difference_in_changes_between_members_as_percent_of_their_mean_size": 2.6}}}, {"quantity": "shift from free butanal's O bonded to C, in eV", "methods_and_checks": ["Plane-wave PAW DFT in VASP 6.6.1, as the difference of total energies with and without a core hole, corrected on a surface for the hole's periodic images. Each functional takes the same structure, which r²SCAN+rVV10 in our DFT code relaxed, mostly from a learned potential's proposal. Each element's binding energies are tied to one measured line, so the functionals' agreement on their size shows little, and it's their changes between members that test them. The runs have a frozen core, and on our test molecules r²SCAN's 2p shifts of Al, Si, P and S were on average 6 to 7% larger than all-electron PySCF's, by up to 0.6 eV, and some metals' were off by as large a share or more. A small shift whose initial- and final-state parts nearly cancel can be off by a larger one. A member with unlike atoms of an element gives the sort that its note names. Unless the quantity names an element, that atom can be of another element from one member to the next, as the one that binds comes first. Outside metals each face has its own zero, its vacuum level, so a change of binding energy between faces includes that of their potentials, and spectra wouldn't show it as it stands. Members can differ in their site and coverage, and their own records have the known errors."], "members": [{"member": "amorphous SiO₂ with 4.1 OH per nm²", "note": "1s of O in butanal (which has no bond to the surface), bonded to C; counted from free butanal's O bonded to C; its sort is unchecked against measurements", "r²SCAN": 0.46, "HSE06": 0.44, "PBEsol": 0.4}, {"member": "dried amorphous SiO₂, with strained, exposed Si and 1.4 free OH per nm²", "note": "1s of O in butanal, bonded to C, and to Si of the surface; counted from free butanal's O bonded to C; its own record has a doubt; its sort is unchecked against measurements. Its energy was slow to settle, probably as electrons drifted into a level that the hole pulls down, so every functional's value may include some or all of that transfer.", "r²SCAN": 2.37, "HSE06": 2.43, "PBEsol": 2.26}], "agreement": {"margin": 0.1, "all methods": {"on_each_member's_sign": {"agree": 2, "disagree": 0}, "on_each_pair's_order": {"agree": 1, "disagree": 0}}, "HSE06 against r²SCAN": {"on_each_member's_sign": {"agree": 2, "disagree": 0}, "on_each_pair's_order": {"agree": 1, "disagree": 0}, "mean_difference": 0.02, "mean_absolute_difference_as_percent_of_the_mean_size": 2.8, "mean_absolute_difference_in_changes_between_members_as_percent_of_their_mean_size": 4.2}, "PBEsol against r²SCAN": {"on_each_member's_sign": {"agree": 2, "disagree": 0}, "on_each_pair's_order": {"agree": 1, "disagree": 0}, "mean_difference": -0.085, "mean_absolute_difference_as_percent_of_the_mean_size": 6.0, "mean_absolute_difference_in_changes_between_members_as_percent_of_their_mean_size": 2.6}}}, {"quantity": "C 1s binding energy from the clean face's vacuum level, in eV", "methods_and_checks": ["Plane-wave PAW DFT in VASP 6.6.1, as the difference of total energies with and without a core hole, corrected on a surface for the hole's periodic images. Each functional takes the same structure, which r²SCAN+rVV10 in our DFT code relaxed, mostly from a learned potential's proposal. Each element's binding energies are tied to one measured line, so the functionals' agreement on their size shows little, and it's their changes between members that test them. The runs have a frozen core, and on our test molecules r²SCAN's 2p shifts of Al, Si, P and S were on average 6 to 7% larger than all-electron PySCF's, by up to 0.6 eV, and some metals' were off by as large a share or more. A small shift whose initial- and final-state parts nearly cancel can be off by a larger one. A member with unlike atoms of an element gives the sort that its note names. Unless the quantity names an element, that atom can be of another element from one member to the next, as the one that binds comes first. Outside metals each face has its own zero, its vacuum level, so a change of binding energy between faces includes that of their potentials, and spectra wouldn't show it as it stands. Members can differ in their site and coverage, and their own records have the known errors."], "members": [{"member": "amorphous SiO₂ with 4.1 OH per nm²", "note": "1s of C in butanal (which has no bond to the surface), bonded to H, O and C; its own record has a doubt; its sort is unchecked against measurements. Its energy was slow to settle, probably as electrons drifted into a level that the hole pulls down, so every functional's value may include some or all of that transfer.", "HSE06": 294.07, "PBEsol": 293.72}, {"member": "dried amorphous SiO₂, with strained, exposed Si and 1.4 free OH per nm²", "note": "1s of C in butanal, bonded to H, O and C; its own record has a doubt; its sort is unchecked against measurements. Its energy was slow to settle, probably as electrons drifted into a level that the hole pulls down, so every functional's value may include some or all of that transfer. Its values, but for PBEsol's, are from a second start, which stops sooner, with less transfer of electrons, and where a transfer is real the first may be the better.", "HSE06": 295.03, "PBEsol": 294.18}]}, {"quantity": "shift from free butanal's C bonded to H, O and C, in eV", "methods_and_checks": ["Plane-wave PAW DFT in VASP 6.6.1, as the difference of total energies with and without a core hole, corrected on a surface for the hole's periodic images. Each functional takes the same structure, which r²SCAN+rVV10 in our DFT code relaxed, mostly from a learned potential's proposal. Each element's binding energies are tied to one measured line, so the functionals' agreement on their size shows little, and it's their changes between members that test them. The runs have a frozen core, and on our test molecules r²SCAN's 2p shifts of Al, Si, P and S were on average 6 to 7% larger than all-electron PySCF's, by up to 0.6 eV, and some metals' were off by as large a share or more. A small shift whose initial- and final-state parts nearly cancel can be off by a larger one. A member with unlike atoms of an element gives the sort that its note names. Unless the quantity names an element, that atom can be of another element from one member to the next, as the one that binds comes first. Outside metals each face has its own zero, its vacuum level, so a change of binding energy between faces includes that of their potentials, and spectra wouldn't show it as it stands. Members can differ in their site and coverage, and their own records have the known errors."], "members": [{"member": "amorphous SiO₂ with 4.1 OH per nm²", "note": "1s of C in butanal (which has no bond to the surface), bonded to H, O and C; counted from free butanal's C bonded to H, O and C; its own record has a doubt; its sort is unchecked against measurements. Its energy was slow to settle, probably as electrons drifted into a level that the hole pulls down, so every functional's value may include some or all of that transfer.", "HSE06": 0.28, "PBEsol": 0.13}, {"member": "dried amorphous SiO₂, with strained, exposed Si and 1.4 free OH per nm²", "note": "1s of C in butanal, bonded to H, O and C; counted from free butanal's C bonded to H, O and C; its own record has a doubt; its sort is unchecked against measurements. Its energy was slow to settle, probably as electrons drifted into a level that the hole pulls down, so every functional's value may include some or all of that transfer. Its values, but for PBEsol's, are from a second start, which stops sooner, with less transfer of electrons, and where a transfer is real the first may be the better.", "HSE06": 1.25, "PBEsol": 0.59}]}, {"quantity": "shift from free butanal's C bonded to 3 H and C, in eV", "methods_and_checks": ["Plane-wave PAW DFT in VASP 6.6.1, as the difference of total energies with and without a core hole, corrected on a surface for the hole's periodic images. Each functional takes the same structure, which r²SCAN+rVV10 in our DFT code relaxed, mostly from a learned potential's proposal. Each element's binding energies are tied to one measured line, so the functionals' agreement on their size shows little, and it's their changes between members that test them. The runs have a frozen core, and on our test molecules r²SCAN's 2p shifts of Al, Si, P and S were on average 6 to 7% larger than all-electron PySCF's, by up to 0.6 eV, and some metals' were off by as large a share or more. A small shift whose initial- and final-state parts nearly cancel can be off by a larger one. A member with unlike atoms of an element gives the sort that its note names. Unless the quantity names an element, that atom can be of another element from one member to the next, as the one that binds comes first. Outside metals each face has its own zero, its vacuum level, so a change of binding energy between faces includes that of their potentials, and spectra wouldn't show it as it stands. Members can differ in their site and coverage, and their own records have the known errors."], "members": [{"member": "amorphous SiO₂ with 4.1 OH per nm²", "note": "1s of C in butanal (which has no bond to the surface), bonded to 3 H and C; counted from free butanal's C bonded to 3 H and C; its sort is unchecked against measurements", "r²SCAN": -0.86, "HSE06": -0.88, "PBEsol": -0.93}, {"member": "dried amorphous SiO₂, with strained, exposed Si and 1.4 free OH per nm²", "note": "1s of C in butanal, bonded to 3 H and C; counted from free butanal's C bonded to 3 H and C; its sort is unchecked against measurements", "r²SCAN": 0.37, "HSE06": 0.38, "PBEsol": 0.3}], "agreement": {"margin": 0.1, "all methods": {"on_each_member's_sign": {"agree": 2, "disagree": 0}, "on_each_pair's_order": {"agree": 1, "disagree": 0}}, "HSE06 against r²SCAN": {"on_each_member's_sign": {"agree": 2, "disagree": 0}, "on_each_pair's_order": {"agree": 1, "disagree": 0}, "mean_difference": -0.005, "mean_absolute_difference_as_percent_of_the_mean_size": 2.4, "mean_absolute_difference_in_changes_between_members_as_percent_of_their_mean_size": 2.4}, "PBEsol against r²SCAN": {"on_each_member's_sign": {"agree": 2, "disagree": 0}, "on_each_pair's_order": {"agree": 1, "disagree": 0}, "mean_difference": -0.07, "mean_absolute_difference_as_percent_of_the_mean_size": 11.4, "mean_absolute_difference_in_changes_between_members_as_percent_of_their_mean_size": 0.0}}}, {"quantity": "shift from free butanal's C bonded to 2 H and 2 C, in eV", "methods_and_checks": ["Plane-wave PAW DFT in VASP 6.6.1, as the difference of total energies with and without a core hole, corrected on a surface for the hole's periodic images. Each functional takes the same structure, which r²SCAN+rVV10 in our DFT code relaxed, mostly from a learned potential's proposal. Each element's binding energies are tied to one measured line, so the functionals' agreement on their size shows little, and it's their changes between members that test them. The runs have a frozen core, and on our test molecules r²SCAN's 2p shifts of Al, Si, P and S were on average 6 to 7% larger than all-electron PySCF's, by up to 0.6 eV, and some metals' were off by as large a share or more. A small shift whose initial- and final-state parts nearly cancel can be off by a larger one. A member with unlike atoms of an element gives the sort that its note names. Unless the quantity names an element, that atom can be of another element from one member to the next, as the one that binds comes first. Outside metals each face has its own zero, its vacuum level, so a change of binding energy between faces includes that of their potentials, and spectra wouldn't show it as it stands. Members can differ in their site and coverage, and their own records have the known errors."], "members": [{"member": "amorphous SiO₂ with 4.1 OH per nm²", "note": "1s of C in butanal (which has no bond to the surface), bonded to 2 H and 2 C; the mean of 1 at -0.42 and 1 at -0.26 in r²SCAN; counted from free butanal's C bonded to 2 H and 2 C (the one at 290.87 eV in r²SCAN, 1.52 and 1.52 Å from its heavy neighbours) and free butanal's C bonded to 2 H and 2 C (the one at 291.14 eV in r²SCAN, 1.50 and 1.52 Å from its heavy neighbours); its sort is unchecked against measurements", "r²SCAN": -0.34, "HSE06": -0.35, "PBEsol": -0.4}, {"member": "dried amorphous SiO₂, with strained, exposed Si and 1.4 free OH per nm²", "note": "1s of C in butanal, bonded to 2 H and 2 C; counted from free butanal's C bonded to 2 H and 2 C (the one at 291.14 eV in r²SCAN, 1.50 and 1.52 Å from its heavy neighbours); its sort is unchecked against measurements. Of its like atoms that share a line, only the one with the hole gives the shift. They differ in the gas, so a step to another member can include a change of atom.", "r²SCAN": 0.77, "HSE06": 0.81, "PBEsol": 0.68}], "agreement": {"margin": 0.1, "all methods": {"on_each_member's_sign": {"agree": 2, "disagree": 0}, "on_each_pair's_order": {"agree": 1, "disagree": 0}}, "HSE06 against r²SCAN": {"on_each_member's_sign": {"agree": 2, "disagree": 0}, "on_each_pair's_order": {"agree": 1, "disagree": 0}, "mean_difference": 0.015, "mean_absolute_difference_as_percent_of_the_mean_size": 4.5, "mean_absolute_difference_in_changes_between_members_as_percent_of_their_mean_size": 4.5}, "PBEsol against r²SCAN": {"on_each_member's_sign": {"agree": 2, "disagree": 0}, "on_each_pair's_order": {"agree": 1, "disagree": 0}, "mean_difference": -0.075, "mean_absolute_difference_as_percent_of_the_mean_size": 13.5, "mean_absolute_difference_in_changes_between_members_as_percent_of_their_mean_size": 2.7}}}]}